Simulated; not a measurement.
{"formula": "Ba2Te2S5", "space_group": "P-1", "property": "Bader charges", "method": {"name": "r²SCAN+rVV10, with Bader's analysis of the density", "program": "our DFT code", "known_error": "In our tests on over 100 crystals, our DFT code's and VASP's mean charges of an element differed by 0.01 e in the median, and by about 0.3 e at most, in perchlorates, where our DFT code's match a calculation with all the electrons."}, "notes": ["Sites are numbered by element in the order of the structure's list, and are given only where an element's atoms differ by 0.05 e or more.", "A Bader charge is not an oxidation state: in a salt it's usually smaller, and in an alloy it also counts how the atoms share the space.", "Our own script averages the atoms' charges, and gives any maximum of the density on a bond between two like atoms of a non-metal or metalloid to those atoms.", "The values leave out spin–orbit coupling.", "The remaining notes are on the crystal's structure and ground state.", "Without spin–orbit coupling, a narrow gap in r²SCAN+rVV10 of a compound of Sb, Te, Hg or Tl can be too wide as well as too narrow."], "values": {"mean_charges_e": {"Ba": 1.52, "Te": 0.78, "S": -0.92}, "charges_of_unlike_sites_e": {"S1": -0.81, "S2": -0.96, "S3": -0.93}, "mean_basin_volumes_Å3": {"Ba": 27.1, "Te": 30.9, "S": 31.0}}, "structure": {"cell": {"a": 5.632, "b": 6.392, "c": 8.345, "alpha": 68.1, "beta": 76.78, "gamma": 87.16}, "sites": [["Ba", "2i", 0.3455, 0.6521, 0.2206], ["Te", "2i", 0.2084, 0.9063, 0.7143], ["S", "1a", 0, 0, 0], ["S", "2i", 0.1877, 0.5847, 0.6336], ["S", "2i", 0.4119, 0.162, 0.1954]], "relaxed_in": "r²SCAN+rVV10", "starting_structure": "a calculated one from the Alexandria database"}, "ground_state": {"method": "r²SCAN+rVV10", "program": "our DFT code", "energy_above_hull_meV_per_atom": 82, "magnetic_order": "none"}, "run_times": {"this_property": ["Our DFT code, r²SCAN+rVV10 single point with Bader charges (9 atoms, 160 k-points): 13 s on 16 vCPUs (AMD EPYC)."]}}